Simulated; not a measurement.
{"step": "cyclo[CH2CH2CH2CHCH]* → cyclo[CH2CH2CHCHCH]* + H*", "face": "C49-TiSi₂(021)", "about": "Part of a network of reactions for the thermal atomic layer deposition of TiSi2 on itself. The slab was cut from the crystal at rev-vdW-DF2's lattice (a = 3.537, b = 13.585, c = 3.572 Å), and is 8.6 Å thick, with its lowest 56% of atoms held and Si outermost. In rev-vdW-DF2 it had the lowest surface energy, by only 0.1%, of 34 endings of 9 low-index faces that aren't polar, each in its smallest cell, at chemical potentials midway between those of the film's equilibria with its two neighbouring solids. In rev-vdW-DF2's tests of this slab with Cl, CO and an adatom, a finer k-mesh than the energies' moved an energy of adsorption by up to 0.010 eV (0.7%), a wider cell (where the site was the same) by 0.01 eV (0.8%), and more held layers by 0.04 eV (3.3%), where the percentages are of those energies' mean size. By rev-vdW-DF2's static energies this ending would take up more Si even at the film's Si-poor limit, so a lone fragment here binds to a face that would probably be partly covered. The solid TiSi2 of a cycle's reactions is the usual form, against which this one's static energy is -0.015 eV an atom in rev-vdW-DF2. The film is taken to be this form of the crystal, though it may grow in another, or be amorphous.", "method": "Plane-wave PAW DFT in our DFT code. rev-vdW-DF2 made the structures and vibrations, from starts that learned potentials proposed, and r²SCAN+rVV10, optB88-vdW and RPBE are single points on those structures. optB88-vdW is close kin to rev-vdW-DF2, so their agreement shows little, and RPBE has no dispersion, so it binds large fragments too weakly. A star marks what is adsorbed. Each fragment is alone in its cell on a clean face, where a film that grows is crowded and rough. Energies are electronic, with no zero-point energy unless they say so. The slab is Ti30Si60, with its lowest 50 atoms held, in a cell of 1.36 nm² by 25 Å, with a dipole correction. Its k-mesh is 2×2 shifted for structures and 3×3 for energies, which are extrapolated from a Gaussian smearing of 0.2 eV. Each energy had a search for lower electronic states. rev-vdW-DF2's also tested for a magnet, and the other methods have spin only where it found one. Wavenumbers are with the slab held still, so by the reduced mass the stretch of a bond to one of its atoms is too low, by up to about half where that atom is much the lighter. Reactants and products are each at their lowest found, and apart, from runs that aren't among those timed here. Free molecules and solids were relaxed in rev-vdW-DF2 too, in cells and meshes of their own, and each method has one cutoff for them and the slab. Atoms count as bonded within 1.22 times the sum of their covalent radii plus 0.1 Å, and hollows of different stacking aren't told apart.", "search": "The learned potential PET-MAD began 18 scans and 40 guesses with the bonds half made, and refined the lowest, which it also tried at 24 other places. Another learned potential climbed from 32 copies of the lowest tops. DFT tried 4 of the lowest paths, and a lower one may exist. Moves between sites and conformers are taken to be faster than the step. One calculator jumped between all these structures, which is the likely cause of any warning on its trajectory's energy.", "known_errors": ["Against 15 barriers of small molecules on Ru, Rh, Ir and NiAl, derived from measurements (three are those of functionals that match molecular beams, one of them RPBE), the mean absolute error was 0.41 eV (46% of the mean size) in rev-vdW-DF2, 0.50 (55%) in r²SCAN+rVV10, 0.35 (39%) in optB88-vdW and 0.16 (18%) in RPBE. On average rev-vdW-DF2 put the 7 from the gas 0.56 eV (77%) too low, the 5 splittings on the surface 0.29 eV (31%) too low and the 3 recombinations 0.28 eV (22%) too high. In rev-vdW-DF2, 29 differences between them of over 0.2 eV (0.87 on average) were 58% off, and 86% had the right sign. So rev-vdW-DF2 missed our pass mark (0.2 eV and 25%, with differences under 50% off and 85% right in sign). RPBE met it. Trends between faces are barely tested. No measured case had a halogen, a precursor or a large ligand, or was on Mo or a silicide.", "A random 162 steps were searched again on PET-MAD alone, about three times as hard and from another seed. In rev-vdW-DF2 its top was over 0.1 eV lower (about 14% of a typical barrier) in 24, and that much higher in 11. Only 10 of the lower ones were converged saddles that lead to the products, and those were at most 0.5 eV lower.", "As a test of the program alone, VASP made r²SCAN+rVV10 single points on the same structures for 1099 steps of smaller fragments without spin. Its barriers differed from our DFT code's by a mean 0.004 eV (0.6% of their mean size), and by at most 0.03."], "outcome": "The top is a saddle that was converged on DFT's forces, with a negative curvature along its mode. DFT relaxations from its two sides gave the structures before and after it. Those could stop at 0.05 eV/Å, so either may be a shelf and no true minimum.", "top_above_the_reactants_eV": {"rev-vdW-DF2": 1.26, "r²SCAN+rVV10": 1.35, "optB88-vdW": 1.26, "RPBE": 1.3, "range": "0.09 eV, 7% of their mean size (0.09 eV without RPBE)"}, "top_above_the_free_molecule_eV": {"rev-vdW-DF2": 0.01, "r²SCAN+rVV10": -0.1, "optB88-vdW": 0.03, "RPBE": 1.05, "range": "1.15 eV, 387% of their mean size (0.13 eV without RPBE)", "signs": "differ, but only by RPBE's"}, "reaction_energy_eV": {"rev-vdW-DF2": 0.35, "r²SCAN+rVV10": 0.39, "optB88-vdW": 0.34, "RPBE": 0.54, "range": "0.20 eV, 49% of their mean size (0.05 eV without RPBE)", "signs": "agree"}, "rates": {"about": "By transition-state theory, at kT/h over the highest in free energy of the top and the two sides, with no tunnelling, diffusion or count of equivalent paths. Where two fragments meet, a constant is per site, and is to be multiplied by both coverages. The adsorbate's atoms vibrate harmonically on a rigid slab, with imaginary modes and those under 50 cm⁻¹ raised to that, which understates the entropy of what is loosely bound.", "°C": [200, 300, 400], "forward": {"rev-vdW-DF2_zero_point_change_to_the_top_eV": -0.19, "rev-vdW-DF2_prefactor_over_the_top_at_300_°C_per_s": "1.1e+13", "log10_rate_constant_per_s": {"rev-vdW-DF2": [1.5, 3.6, 5.1], "r²SCAN+rVV10": [0.5, 2.8, 4.4], "optB88-vdW": [1.5, 3.6, 5.1], "RPBE": [1.1, 3.2, 4.8], "range": [1.0, 0.8, 0.7], "range_without_RPBE": [1.0, 0.8, 0.7]}}, "backward": {"rev-vdW-DF2_zero_point_change_to_the_top_eV": -0.07, "rev-vdW-DF2_prefactor_over_the_top_at_300_°C_per_s": "7.8e+12", "log10_rate_constant_per_s": {"rev-vdW-DF2": [3.9, 5.5, 6.7], "r²SCAN+rVV10": [3.4, 5.1, 6.3], "optB88-vdW": [3.7, 5.4, 6.5], "RPBE": [5.4, 6.7, 7.7], "range": [2.0, 1.6, 1.4], "range_without_RPBE": [0.5, 0.4, 0.4]}}, "from_the_gas": {"about": "Of an ideal gas that is trapped at every collision, and then either leaves or takes this step, on 15 sites a nm².", "collisions_per_site_and_s_at_10_Pa": [9800.0, 8900.0, 8200.0], "log10_chance_per_collision": {"rev-vdW-DF2": [-3.7, -3.8, -3.8], "r²SCAN+rVV10": [-2.6, -2.9, -3.0], "optB88-vdW": [-3.9, -4.0, -4.0], "RPBE": [-14.8, -13.0, -11.6], "range": [12.2, 10.1, 8.6], "range_without_RPBE": [1.3, 1.1, 1.0]}}}, "in_rev-vdW-DF2": {"apart": {"cyclo[CH2CH2CH2CHCH]*": "C to 1 Si (×2)", "cyclo[CH2CH2CHCHCH]*": "C to 1 Si", "H*": "H to 1 Si"}, "along_the_path": {"before": {"eV_against_the_top_on_the_structures_mesh": -0.43, "parting_C5–H6_Å": 1.1, "bonded": "no bond to the slab"}, "top": {"eV_against_the_top_on_the_structures_mesh": 0.0, "parting_C5–H6_Å": 1.36, "bonded": "C to 1 Si; H to 1 Si"}, "after": {"eV_against_the_top_on_the_structures_mesh": -0.71, "parting_C5–H6_Å": 3.13, "bonded": "C to 1 Si; H to 1 Si"}}, "at_the_top": {"bonds_to_the_slab_Å": {"C1–Si(s)": [2.03], "H6–Si(s)": [1.77]}, "own_bonds_Å": {"C1–C3": 1.46, "C3–C5": 1.41, "C5–H6": 1.36, "C5–C8": 1.53, "C1–C11": 1.54, "C8–C11": 1.55}, "bader_charge_e": -0.52, "bader_charges_e": {"C1": -0.49, "C3": -0.05, "C5": -0.06, "C8": 0.04, "C11": 0.04}, "work_function_eV": {"clean": 4.95, "with_it": 4.26}, "largest_move_of_a_slab_atom_Å": 0.17, "wavenumbers_cm-1": "761i 80 98 117 148 191 221 376 476 662 682 766 774 851 877 900 916 985 991 1026 1045 1068 1133 1171 1210 1237 1251 1268 1326 1411 1430 1459 2853 2873 2952 2962 2986 3040 3098", "structure_Å": "C1 0.00 0.00 1.68; H2 0.56 -0.92 1.91; C3 -1.36 0.05 2.20; H4 -2.02 -0.81 2.25; C5 -1.76 1.38 2.45; H6 -2.34 1.83 1.31; H7 -2.62 1.57 3.11; C8 -0.51 2.25 2.55; H9 -0.57 3.11 1.85; H10 -0.39 2.68 3.55; C11 0.66 1.30 2.18; H12 1.35 1.77 1.46; H13 1.27 1.07 3.07; Si(s) -0.18 -0.24 -0.33; Si(s) -2.84 2.14 -0.36"}}, "notes": ["No barrier was sought between the gas and its adsorbed state."], "run_times": ["a search for a fragment's poses with the learned potential PET-MAD (103 atoms): 773 s on 16 vCPUs (AMD EPYC).", "a search for a step's saddles with the learned potential PET-MAD (103 atoms): 1,159 s on 16 vCPUs (AMD EPYC).", "rev-vdW-DF2 search for a saddle and its ends in our DFT code, with the learned potential PET-MAD choosing the steps, 2 runs (103 atoms): 501 to 1,823 s each on 16 vCPUs (AMD EPYC, Intel Xeon).", "rev-vdW-DF2 relaxation of a slab in our DFT code (90 atoms): 52 s on 16 vCPUs (Intel Xeon).", "rev-vdW-DF2 single point on a slab in our DFT code, with a search for lower electronic states, 3 runs (90 to 103 atoms): 31 to 542 s each on 16 vCPUs (AMD EPYC, Intel Xeon).", "r²SCAN+rVV10 single point on a slab in our DFT code, with a search for lower electronic states, 2 runs (90 to 103 atoms): 119 to 198 s each on 16 vCPUs (AMD EPYC).", "optB88-vdW single point on a slab in our DFT code, with a search for lower electronic states, 2 runs (90 to 103 atoms): 33 to 191 s each on 16 vCPUs (AMD EPYC, Intel Xeon).", "RPBE single point on a slab in our DFT code, with a search for lower electronic states, 2 runs (90 to 103 atoms): 44 to 90 s each on 16 vCPUs (AMD EPYC, Intel Xeon).", "searches for saddles and their ends with a learned potential, and not DFT (103 atoms): 16 s on one shared H100.", "rev-vdW-DF2 force constants of an adsorbate by finite differences in our DFT code, 3 runs (103 atoms): 450 to 700 s each on 16 vCPUs (AMD EPYC, Intel Xeon)."]}